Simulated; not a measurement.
{"formula": "V3Ge0.25As0.75", "space_group": "Pm-3n", "property": "random alloy", "of": {"alloy": "V3Ge1-xAsx", "x": 0.75}, "method": {"name": "r²SCAN on a special quasirandom cell of 64 atoms, at 0 K and without the entropy of mixing", "program": "The DFT code, and icet 4.0 for the arrangement", "known_error": "We have no test on such alloys, and in our tests on eight alloys of two metals, the mixing energy missed the measured or fitted one by 17 meV per atom on average, and by 48 in Cu–Au."}, "notes": ["The cell holds only 4 Ge atoms, so it is a rough stand-in for a random alloy.", "The distances are means over each shared site's 12 nearest atoms."], "structure": {"cell": {"a": 4.713}, "sites": [["V", "6c", 0.25, 0, 0.5], [{"Ge": 0.25, "As": 0.75}, "2a", 0, 0, 0]], "relaxed_in": "r²SCAN", "starting_structure": "one between the relaxed V3Ge and V3As, both begun in the structure of V3Ge, which is a measured one from the Crystallography Open Database"}, "values": {"mixing_energy_meV_per_atom": -2.8, "interaction_parameter_eV_per_shared_site": -0.06, "formation_energy_eV_per_atom": -0.494, "net_spin_moment_μB_per_atom": 0.0, "density_g_per_cm3": 7.21, "volume_Å3_per_atom": 13.09, "volume_above_vegards_law_percent": 0.1, "mean_nearest_neighbour_distances_Å": {"V–Ge": 2.64, "V–As": 2.63}}, "ground_state": {"method": "r²SCAN", "program": "dft", "energy_above_hull_meV_per_atom": 0}, "notes_on_the_results": {"notes": ["The mixing energy takes the end members on the cell's own k-points, and would be −2.7 meV per atom with them on their usual meshes. In our tests on small cells of metals, the k-points left errors of up to 4 meV per atom in the mixing energy.", "The cell's spins were started in the ferromagnetic order that was found for V3Ge. No other start was tried, so a lower state may exist, and a real alloy's spins may be disordered. The mixing energy is taken from each end member's own lowest state, which for V3As has no moments.", "The cell ended with next to no moment.", "The structure is the supercell's average, in V3Ge's symmetry, and the atoms lie up to 0.01 Å from its sites. A learned potential took the relaxation's first steps, and DFT finished it.", "The formation energy is relative to bcc V, black As (not its usual form) and diamond Ge."]}, "run_times": {"this_property": ["r²SCAN single point, 11 runs (8 atoms): from 6 s (500 k-points, light settings) to 53 s (500 k-points, spin-polarised, light settings) on 4 vCPUs, summing to 3.7 min.", "r²SCAN single point, 3 runs (16 atoms, spin-polarised, light settings): from 5 s to 16 s (both of those: 250 k-points) on 16 vCPUs, summing to 28 s.", "r²SCAN relaxation (8 atoms, 500 k-points, spin-polarised, 4 steps): 4 s on 16 vCPUs (AMD EPYC).", "r²SCAN single point (16 atoms, 432 k-points, spin-polarised): 31 s on 16 vCPUs (AMD EPYC).", "r²SCAN single point with band energies, 2 runs (8 atoms, 864 k-points, bands at 85 k-points, spin-polarised): 9 to 10 s each on 16 vCPUs (AMD EPYC).", "The learned potential PET-OMat, first guess at the structure, which DFT may not use (8 atoms): 8 s on 4 vCPUs (AMD EPYC).", "r²SCAN single point, 10 runs (8 atoms): from 4 s (5×5×5 k-mesh, spin-polarised) to 53 s (1,200 k-points, spin-polarised) on 4 vCPUs (AMD EPYC), summing to 2.3 min.", "r²SCAN single point, 4 runs: from 9 s (16 atoms, 6×6×6 k-mesh, spin-polarised, light settings) to 4.7 min (64 atoms, 150 k-points) on 16 vCPUs (AMD EPYC), summing to 5.3 min.", "r²SCAN relaxation, 2 runs (8 atoms): 6 s (256 k-points, 4 steps) and 6 s (500 k-points, 2 steps) on 4 vCPUs (AMD EPYC).", "r²SCAN relaxation, 2 runs (64 atoms, 4×4×4 k-mesh, spin-polarised, 4 steps): 7.2 to 7.9 min each on 16 vCPUs (AMD EPYC).", "r²SCAN single point with band energies, 2 runs (8 atoms, 500 k-points, bands at 85 k-points): 7 s each on 4 vCPUs (AMD EPYC).", "The learned potential PET-OMat, relaxations of the shaken end members, with the choice of their supercell (64 atoms): 27 s on 4 vCPUs (AMD EPYC).", "icet and the learned potential PET-OMat, search for a special quasirandom structure, and its relaxation to start DFT from (64 atoms): 23 s on 4 vCPUs (Intel Xeon).", "Together these used 6.3 vCPU-hours.", "Its runs, timed or not, include those on its pure end members."]}}